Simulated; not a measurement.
{"formula": "La3Ni4In7", "space_group": "C2/m", "property": "orbital make-up of the electronic states", "method": {"name": "r²SCAN, with Löwdin's projections of the states", "program": "our DFT code", "known_error": "In our tests on 61 crystals, our DFT code and VASP agreed within 0.05 eV on a centre and 1 point on a share nine times in ten, but another choice of orbitals often changes a share by 10 to 60% of itself, and typically moves a centre by 0.1 eV, or by 0.3 for an early metal's d and 0.7 for a metal's p."}, "notes": ["Our DFT code projects the states on free atoms' orbitals, made orthogonal by Löwdin's method, and our own script averages over energy, so counts and shares are approximate.", "A shell's centre is the mean energy of the middle 80% of its filled states, over all its element's atoms, and its marks are the means around their 10% and 90% points. Its count includes its share of the bonds, so a formally empty shell has one too.", "Energies are from the Fermi level, and states are counted down to −12 eV, or −17 for La 5d, In 5s and In 5p. A shell may have gaps between its marks, so its centre is a mean and needn't be a level. Weight in a distant band can pull a mark far out, and the centre too.", "Densities of states are of both spins, and are converged to about 5%, except beside narrow peaks and in dips. Those at the Fermi level are averaged over about 0.1 eV, so beside a steep edge they take in its tail.", "The rest of the states lies in shells that aren't named, such as most elements' outer s, or in no orbital, as between the atoms. Most metals' empty p shells aren't projected on, so their neighbours' counts and shares take in part of that weight.", "The d shell of La is wide enough to take in part of the neighbours' states, so its weight in the filled states and at the Fermi level can be too high.", "The f shell of La is empty in the free atom, so its count is mixed in from other states, and its weight in the filled states and at the Fermi level depends much on the projection.", "These states are calculated without spin–orbit coupling, which would split In 5p."], "structure": {"cell": {"a": 16.481, "b": 4.444, "c": 9.928, "beta": 123.39}, "sites": [["La", "2a", 0, 0, 0], ["La", "4i", 0.3102, 0, 0.2988], ["Ni", "4i", 0.1177, 0, 0.8421], ["Ni", "4i", 0.3339, 0, 0.7186], ["In", "2c", 0, 0, 0.5], ["In", "4i", 0.1642, 0, 0.4251], ["In", "4i", 0.3202, 0, 0.971], ["In", "4i", 0.4922, 0, 0.7189]], "relaxed_in": "r²SCAN", "starting_structure": "a calculated one from the Alexandria database"}, "values": {"filled_shells": {"La 5d": {"electrons_per_atom": 2.3, "centre_eV": -2.27, "lower_mark_eV": -6.0, "upper_mark_eV": -0.3}, "La 4f": {"electrons_per_atom": 0.2, "centre_eV": -1.37, "lower_mark_eV": -3.5, "upper_mark_eV": -0.2}, "Ni 3d": {"electrons_per_atom": 8.9, "centre_eV": -1.56, "lower_mark_eV": -2.3, "upper_mark_eV": -0.9}, "In 5s": {"electrons_per_atom": 1.1, "centre_eV": -5.71, "lower_mark_eV": -8.1, "upper_mark_eV": -2.2}, "In 5p": {"electrons_per_atom": 2.1, "centre_eV": -2.7, "lower_mark_eV": -6.6, "upper_mark_eV": -0.5}}, "states_at_the_fermi_level_per_eV_per_atom": 0.57, "mean_states_per_eV_per_atom_in_ranges_from_the_fermi_level": {"−1.5 to 0 eV": 1.19, "−0.3 to 0 eV": 0.55, "0 to 0.3 eV": 0.56, "0 to 1.5 eV": 0.51}, "shares_at_the_fermi_level_percent": {"In 5p": 35, "La 5d": 28, "Ni 3d": 23, "In 5s": 4, "La 4f": 3, "the rest": 7}, "states_at_the_fermi_level_per_eV_per_atom_of_its_element": {"La 5d": 0.73, "La 4f": 0.081, "Ni 3d": 0.45, "In 5s": 0.05, "In 5p": 0.4}}, "ground_state": {"method": "r²SCAN", "program": "our DFT code", "energy_above_hull_meV_per_atom": 43, "magnetic_order": "none"}, "notes_on_the_results": {"notes": ["Within 1.5 eV of the Fermi level the density of states, per eV and atom and averaged over about 0.1 eV, is highest (3.66) at the lower end of that range. Within 1.5 eV of the Fermi level it is lowest (0.40) at +1.25 eV."]}, "run_times": {"this_property": ["Our DFT code, r²SCAN single point with density of states (14 atoms, 9×9×9 k-mesh, 16×16×16 k-mesh for the density of states): 3.7 min on 16 vCPUs (AMD EPYC)."]}}